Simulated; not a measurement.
{"formula": "RbTlIBr", "space_group": "P4/mmm", "property": "relaxed structure and formation energy", "method": {"name": "r²SCAN+rVV10", "program": "our DFT code"}, "notes": ["A learned potential took the relaxation's first steps, and DFT finished it. No distortion of lower symmetry was looked for, except any that an order of spins or orbitals brings, so the crystal may be unstable against one.", "The values with spin–orbit coupling rest on a further run, with no atom moved. All the others leave it out. In our tests on six compounds, our DFT code and VASP differed by 0.01 eV per atom on average in the coupling's effect on the formation energy.", "The hull is built from a list of measured and predicted phases of these elements, in the same method. Most of those were relaxed by a learned potential and then loosely by DFT, which in a few left the potential's cell as it was.", "Without spin–orbit coupling, which lowers free atoms of Tl, Pb, Bi and Po, the cohesive energy is too high.", "The formation energy is relative to bcc Rb, hcp Tl, solid I₂ and solid Br₂.", "Our list of phases has no other structure of this formula, so none was compared.", "Without spin–orbit coupling, the gap in r²SCAN+rVV10 of a halide of Tl or Pb is typically about 10% too narrow.", "With spin–orbit coupling a gap in r²SCAN+rVV10 is usually too narrow, so it needn't be nearer the real one than the gap without."], "values": {"formation_energy_eV_per_atom": -1.295, "energy_above_hull_meV_per_atom": 59, "cohesive_energy_eV_per_atom": 2.82, "band_gap_eV": 2.77, "gap_is_direct": true, "least_direct_gap_eV": 2.77, "density_g_per_cm3": 4.91, "volume_Å3_per_atom": 41.97, "magnetic_order": "none", "formation_energy_with_spin_orbit_eV_per_atom": -1.247, "band_gap_with_spin_orbit_eV": 2.38, "least_direct_gap_with_spin_orbit_eV": 2.38, "dimensions_of_bonding": 3, "is_polar": false, "nearest_neighbours_Å": {"Rb–Br": 3.44, "Tl–I": 3.44}, "neighbours": {"Rb": "2 Br at 3.44 Å and 4 I at 3.49 Å [RbBr₂I₄ octahedron]", "Tl": "2 I at 3.44 Å and 4 Br at 3.49 Å [TlI₂Br₄ octahedron]", "I": "2 Tl at 3.44 Å and 4 Rb at 3.49 Å", "Br": "2 Rb at 3.44 Å and 4 Tl at 3.49 Å"}, "lowest_mixture_of_other_formulas": [{"formula": "RbBr", "space_group": "Pm-3m", "share_of_atoms": 0.5, "formation_energy_eV_per_atom": -1.985, "structure_is_from": "the Materials Project"}, {"formula": "TlI", "space_group": "Cmcm", "share_of_atoms": 0.5, "formation_energy_eV_per_atom": -0.724, "structure_is_from": "the Materials Project"}], "energy_above_that_mixture_meV_per_atom": 59}, "structure": {"cell": {"a": 4.94, "c": 6.879}, "sites": [["Rb", "1a", 0, 0, 0], ["Tl", "1d", 0.5, 0.5, 0.5], ["I", "1c", 0.5, 0.5, 0], ["Br", "1b", 0, 0, 0.5]], "relaxed_in": "r²SCAN+rVV10", "before_relaxation": {"source": "a calculated one from the Alexandria database", "space_group": "P4/mmm", "cell": {"a": 5.061, "c": 7.02}, "sites": [["Rb", "1a", 0, 0, 0], ["Tl", "1d", 0.5, 0.5, 0.5], ["I", "1c", 0.5, 0.5, 0], ["Br", "1b", 0, 0, 0.5]]}}, "notes_on_the_results": {"notes": ["Through its 2 I and 4 Br, Tl shares edges with 4 Tl, and corners with 6 Tl (Tl–I/Br–Tl 180°). That count leaves out Rb.", "The RbBr in the mixture lies 3 meV per atom below its usual form, which is in space group Fm-3m (COD 9009737).", "No moments survive from a start with parallel spins.", "The band gap is direct, at R."], "on_the_method": {"known_error": "On compounds with a large volume per atom in our tests, it missed measured formation enthalpies by 0.06 eV per atom and volumes by 1.7% on average. Its competing phases and elements may have used any of our builds. Put on one zero, their energies agreed within 0.13 meV per atom in nine of ten, but about one magnetic run in fifty ended in another state."}}, "run_times": {"relaxation_and_ground_state": ["The learned potential PET-MAD, first guess at the structure, which DFT may not use (4 atoms): 17 s on 4 vCPUs (AMD EPYC).", "Our DFT code, r²SCAN+rVV10 single point, 2 runs (4 atoms): 7 s (36 k-points) and 11 s (64 k-points, spin-polarised) on 4 vCPUs (Intel Xeon).", "Our DFT code, r²SCAN+rVV10 relaxation, 2 runs (4 atoms): 12 s (216 k-points, 4 steps) and 16 s (64 k-points, 5 steps) on 4 vCPUs (Intel Xeon).", "Our DFT code, r²SCAN+rVV10 single point with band energies, 3 runs (4 atoms, 64 k-points): from 9 s (bands at 8 k-points) to 13 s (bands at 60 k-points) on 4 vCPUs (Intel Xeon), summing to 32 s.", "Our DFT code, r²SCAN+rVV10+SOC single point with band energies (4 atoms, 36 k-points, bands at 10 k-points): 12 s on 4 vCPUs (Intel Xeon).", "Our DFT code, r²SCAN+rVV10+SOC single point with band energies (4 atoms, 36 k-points, with a search for the band edges over many further k-points): 6 s on 16 vCPUs (Intel Xeon).", "Together these used 8.7 vCPU-minutes."]}}